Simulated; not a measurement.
{"formula": "Rb2Np3O8(TeO3)2", "space_group": "P-1", "property": "Mössbauer parameters", "of": {"nucleus": "237Np"}, "method": {"name": "r²SCAN", "program": "dft", "known_error": "In our tests its isomer shifts missed 6 measured ones by 6 mm/s on average, of a range of 92."}, "notes": ["The parameters are for atoms at rest. They are calculated with harder PAW data than usual. Velocities are for the γ ray of 59.54 keV. They are calculated without the U, on the structure and in the magnetic order that r²SCAN+U gave. The coupling is eQVzz, for the ground level's tabulated quadrupole moment Q of +3886 mb (Stone, IAEA, INDC(NDS)-0833, 2021). A site's number counts its element's sites in the structure's order.", "The isomer shift is against NpAl₂, from the density at the nucleus by a straight line that is fitted to the measured shifts of 6 sites. So few sites, of which only one is in a metal, make the known error itself unsure. The one of Np(VI) was missed by 16 mm/s when it was left out of the fit. We haven't compared this nucleus's calculated couplings with measured ones.", "Spin–orbit coupling is left out, which can move the gradients at and beside Np and Te. In our tests it moved some heavy elements' by next to nothing, and Bi's in Bi₂Se₃ by over half.", "The gradients are those of the magnetic state, whose order, uneven filling of the orbitals or slight distortion can give a site a gradient or an asymmetry that the structure's symmetry forbids.", "The remaining notes are on the crystal's structure and ground state.", "The ground state's moments on neptunium are the spins alone, without the orbital moments that spin–orbit coupling brings. The real moments on neptunium, and their order, may be quite different, or they may vanish.", "With spin–orbit coupling a gap in r²SCAN+U is usually too narrow, so it needn't be nearer the real one than the gap without.", "r²SCAN+U can choose the wrong magnetic order, or give one to a crystal that really has none."], "caution": "The crystal's structure or ground state is in some doubt; see the notes after the results.", "values": {"sites": {"Np1": {"isomer_shift_mm_per_s": -51, "quadrupole_coupling_mm_per_s": null}, "Np2": {"isomer_shift_mm_per_s": -49, "quadrupole_coupling_mm_per_s": null}}, "mean_isomer_shift_mm_per_s": -50}, "structure": {"cell": {"a": 6.962, "b": 7.126, "c": 8.242, "alpha": 106.13, "beta": 100.44, "gamma": 99.63}, "sites": [["Rb", "2i", 0.291, 0.6155, 0.1725], ["Np", "1a", 0, 0, 0], ["Np", "2i", 0.4017, 0.8259, 0.7694], ["Te", "2i", 0.1502, 0.3155, 0.4747], ["O", "2i", 0.0299, 0.7755, 0.746], ["O", "2i", 0.0404, 0.2064, 0.9152], ["O", "2i", 0.1963, 0.5903, 0.4972], ["O", "2i", 0.3184, 0.9909, 0.0305], ["O", "2i", 0.3652, 0.2634, 0.3773], ["O", "2i", 0.3856, 0.0295, 0.6863], ["O", "2i", 0.404, 0.6124, 0.8448]], "relaxed_in": "r²SCAN+U (U = 1 eV on Np)", "starting_structure": "a guess, made by putting other elements into another crystal's structure, and relaxing or resizing it with learned potentials"}, "ground_state": {"method": "r²SCAN+U", "program": "dft", "energy_above_hull_meV_per_atom": 0, "magnetic_order": "antiferromagnetic"}, "notes_on_the_results": {"notes": ["At Np1 the calculation gives a quadrupole coupling eQVzz of −193.40 mm/s, from Vzz = −98.8 at 90° to its shortest bond (to O) and η = 0.82, with Vzz in 10²¹ V/m².", "At Np2 the calculation gives a quadrupole coupling eQVzz of +201.76 mm/s, from Vzz = +103 towards a neighbouring O and η = 0.13, with Vzz in 10²¹ V/m².", "No quadrupole coupling is given as a value, since the f shell may be partly filled, and this calculation can't be relied on for which of its orbitals are filled.", "No hyperfine field is given, since at Np it usually comes mostly from the 5f electrons' orbital moment, which needs spin–orbit coupling.", "The remaining notes are on the crystal's structure and ground state.", "The electrons with a U may settle in several states, and this is the lowest that a search found in this cell.", "The ground state's band edges weren't searched for again with spin–orbit coupling, so its gap with that may be too wide."]}, "run_times": {"this_property": ["r²SCAN single point, 2 runs (42 atoms, spin-polarised): 77 s (18 k-points) and 5.1 min (60 k-points) on 16 vCPUs (Intel Xeon).", "r²SCAN single point with electric field gradients (42 atoms, 60 k-points, spin-polarised, 800 eV cutoff): 24 min on 16 vCPUs (Intel Xeon).", "Together these used 8.2 vCPU-hours."]}}